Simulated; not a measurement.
{"formula": "Hg2CdZnS4", "space_group": "I-42m", "property": "point defect", "of": {"defect": "Li on Hg's site"}, "method": {"name": "HSE06 supercell at one k-point, with the atoms held where r²SCAN left them after a search in PBEsol, and corrected for its size", "program": "VASP 6.6.1, with our DFT code for the band gap and the permittivities, and pydefect 0.10.1 for the correction"}, "notes": ["Charges from +1 to −1 were calculated, in a supercell of 48 atoms whose images lie 10.8 Å apart. There, at one mean-value k-point, away from Γ, VASP relaxed ten defect structures with PBEsol, and then, with r²SCAN, the best at each charge that the defect held. A relaxation stops, often at its first step in the second functional, once it is predicted to gain under 4 meV more in the first or 8 meV in the second, and that gain is counted. One that runs out of steps may have up to 50 meV left. The size correction (after Kumagai and Oba) uses a static permittivity of 12.9 to 16.5 by axis.", "This Li has no valence electron left to give once the defect's charge is −1, so at +1 the further holes are on the host's atoms. Only the nearest neighbours are listed, so longer bonds may be left out."], "caution": "The crystal's structure or ground state is in some doubt; see the notes after the results.", "values": {"host_band_gap_eV": 1.37, "stable_charges": [1, -1], "transition_levels": [{"charges": "+1/-1", "above_valence_band_eV": 0.36, "below_conduction_band_eV": 1.01}]}, "structure": {"cell": {"a": 5.783, "c": 11.514}, "sites": [["Hg", "4d", 0, 0.5, 0.25], ["Cd", "2a", 0, 0, 0], ["Zn", "2b", 0, 0, 0.5], ["S", "8i", 0.2349, 0.2349, 0.3835]], "relaxed_in": "r²SCAN", "starting_structure": "a calculated one from the Alexandria database"}, "ground_state": {"method": "r²SCAN", "program": "our DFT code", "energy_above_hull_meV_per_atom": 24, "magnetic_order": "none"}, "repeats": [{"of": "the study of a defect in HSE06", "report": ["Our DFT code repeated one HSE06 run for each charge that counts, on the structure that was picked from VASP's runs, with its own PAW files. Counting from the valence-band top, it has (+1/−1) at 0.35 eV (0.36 eV). VASP's values are in brackets. The gap, the step from the supercell's k-point to the true valence-band top and the permittivity weren't repeated. Our DFT code's orbitals weren't examined, so VASP's runs decide which states count."], "run_times": {"this_calculation": ["Our DFT code, HSE06 single point, 3 runs (48 atoms, 1 k-point): from 48 s (charged cell) to 57 s on 16 vCPUs (AMD EPYC), summing to 2.6 min.", "pydefect, finite-size charge corrections, 2 runs: 2 s each on 4 vCPUs (AMD EPYC).", "Our DFT code, r²SCAN single point with band energies (8 atoms, 5×5×5 k-mesh, bands at 26 k-points): 11 s on 4 vCPUs (AMD EPYC).", "Together these used 42 vCPU-minutes."]}}], "notes_on_the_results": {"notes": ["VASP then ran HSE06 on two of the defect's structures and on the perfect cell, with the atoms held. Those are the states that were stable in r²SCAN or might become so, and the hybrid hasn't tested any other charge. The valence-band top is the perfect cell's highest level, moved by r²SCAN's step from its k-point to the true top, and the gap of 1.4 eV is HSE06's by our DFT code. These values leave out spin–orbit coupling, which hardly changes the ground state's gap.", "As the Fermi level rises through the gap, the defect's charge goes from +1 to −1. (+1/−1) lies 0.36 eV above the valence-band top and 1.01 eV below the conduction-band bottom. It takes more than one electron at once (negative U), and there the charge 0 lies 0.32 eV higher by a hydrogen-like estimate.", "Counting from the valence-band top, the study from r²SCAN's energies, in the same gap, has (+1/−1) at 0.23 eV.", "At a charge of −1, it has 4 S at 2.46 Å, where Hg had 4 S at 2.56 Å. At a charge of +1, it has 4 S at 2.33 to 2.43 Å, where Hg had 4 S at 2.56 Å, and lies 0.4 Å off the site, and 2 S atoms have moved 1.0 Å off their sites, and two S have formed a bond of 2.13 Å.", "The remaining notes are on the crystal's structure and ground state.", "Without spin–orbit coupling, a narrow gap in r²SCAN of a compound of Sb, Te, Hg or Tl can be too wide as well as too narrow."], "on_the_method": {"known_error": "Only two deep acceptors' levels were checked, which were 0.06 and 0.13 eV deeper than measured."}}, "run_times": {"this_property": ["Our DFT code, HSE06 single point (8 atoms, 75 k-points): 32 s on 16 vCPUs (AMD EPYC).", "Our DFT code, r²SCAN single point with band energies (8 atoms, 5×5×5 k-mesh, bands at 4 k-points): 8 s on 4 vCPUs (AMD EPYC).", "Our DFT code, r²SCAN DFPT Γ-point phonons, permittivity and Born charges with their ground state (8 atoms, 200 k-points, further k-points of its own for the field's response): 52 s on 16 vCPUs (AMD EPYC).", "pydefect, finite-size charge corrections, 14 runs: 2 to 3 s each on 4 vCPUs (AMD EPYC), summing to 37 s.", "Its runs, timed or not, include those on the perfect crystal, and the semilocal search for the defect's structures."]}}